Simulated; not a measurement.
{"material": "amorphous In₀.₆Sr₀.₄O₁.₃ on 4H-SiC", "family": "amorphous insulators on GaN and silicon carbide", "design": {"channel": "4H-SiC", "host": "In", "guest": "Sr", "share": 0.4, "nitrogen": 0}, "what": "one periodic stack of amorphous In₀.₆Sr₀.₄O₁.₃ and 4H-SiC(0001), with two interfaces", "formula": "In26Sr17C120H24O68Si120", "method": "Quenched from the melt with the learned potential PET-MAD, and partly relaxed in r²SCAN with the channel's inner planes held. The barriers use this stack's line-up, HSE06 edges for the channel, and dielectric-dependent PBE0 edges for the vibrating glass. The channel is two mirrored halves, whose backs are capped with hydrogen and face each other across a gap.", "check_against_measurements": {"summary": "Barriers for holes were compared with 18 photoemission values from three groups, mostly of simple oxides on GaN. A change of insulator within one group's values was 0.63 eV off, against 1.03 eV for predicting no change, but among the metal oxides alone it was hardly better than predicting no change. Barriers for electrons failed the same check (1.6 eV off, no better than no change), and oxynitrides, the interface's own dipole and the other properties are unchecked.", "properties": {"barrier for holes": {"bar": "missed, with an error in a change of 0.63 eV, where 0.5 was allowed and predicting no change gives 1.03", "least_change_taken_as_resolved": "0.65 eV"}}, "failed": {"barrier for electrons": "an error in a change of 1.63 eV, against a bar of 0.50 and 1.60 for predicting no change"}}, "known_limit": "Against 12 measured cases on GaN and SiC, ten of this method's conduction edges were within about 0.8 eV, as often high as low. MgO's was about 3 eV too low, and that of an oxide of Al and Ti 1.5 eV too high. So a change in the barrier for electrons between insulators was no better than predicting none.", "caveats": ["By our own rule, a cell is partly crystallised if its cations' strongest Bragg peak is over half a perfect crystal's. Glassy ones have 0.15 to 0.4 of it, and some lie between.", "The hybrid's gaps of these glasses can miss those of real films by about 2 eV either way. Silica's is 9.9 eV against a measured 8.9 (Afanas'ev and Stesmans, 2000), and MgO's barriers on GaN are 2.3 eV for holes and 0.1 for electrons, against a measured 1.2 and 2.8 (Supardan and colleagues, 2019)."], "quench_ps": 13.8, "partly_crystallised": false, "strongest_bragg_peak_of_the_cations": 0.274, "barriers_ev": {"electrons": null, "holes": null}, "r2scan_gap_at_one_k_point_ev": 0.016, "largest_force_left_ev_angstrom": 0.102, "structure_from_learned_potential": {"lattice_angstrom": [[9.228, 5.328, 0.0], [-9.228, 5.328, 0.0], [0.0, 0.0, 47.616]], "sites_fractional": [["Si", 0.9982, 0.5029, 0.5749], ["Si", 0.164, 0.8315, 0.5749], ["Si", 0.9982, 0.9978, 0.5779], ["Si", 0.1612, 0.3332, 0.5775], ["Si", 0.3328, 0.6626, 0.5753], ["Si", 0.3337, 0.1688, 0.5742], ["Si", 0.4967, 0.4994, 0.576], ["Si", 0.6651, 0.8404, 0.5763], ["Si", 0.4914, 0.994, 0.5762], ["Si", 0.6705, 0.3317, 0.575], ["Si", 0.8254, 0.665, 0.5762], ["Si", 0.8345, 0.1687, 0.5757], ["C", 0.1672, 0.6673, 0.562], ["C", 0.3295, 0.0, 0.5618], ["C", 0.1642, 0.1667, 0.5634], ["C", 0.3297, 0.4953, 0.5624], ["C", 0.4963, 0.8322, 0.5619], ["C", 0.5019, 0.3346, 0.5624], ["C", 0.6614, 0.6684, 0.5627], ["C", 0.836, 0.0023, 0.5628], ["C", 0.6632, 0.1614, 0.5625], ["C", 0.8315, 0.5013, 0.5617], ["C", 0.9966, 0.8317, 0.5629], ["C", 0.9989, 0.3356, 0.5621], ["Si", 0.1669, 0.6669, 0.5227], ["Si", 0.3327, 0.9999, 0.5226], ["Si", 0.1655, 0.1666, 0.5234], ["Si", 0.3325, 0.4989, 0.523], ["Si", 0.4995, 0.8332, 0.5229], ["Si", 0.5006, 0.3339, 0.5228], ["Si", 0.6655, 0.6671, 0.5232], ["Si", 0.8341, 0.0003, 0.5233], ["Si", 0.6659, 0.1652, 0.523], ["Si", 0.833, 0.5004, 0.5227], ["Si", 0.9991, 0.8332, 0.5233], ["Si", 0.0001, 0.3336, 0.5229], ["C", 0.1667, 0.5, 0.5095], ["C", 0.3333, 0.8333, 0.5095], ["C", 0.1667, 1.0, 0.5095], ["C", 0.3333, 0.3333, 0.5095], ["C", 0.5, 0.6667, 0.5095], ["C", 0.5, 0.1667, 0.5095], ["C", 0.6667, 0.5, 0.5095], ["C", 0.8333, 0.8333, 0.5095], ["C", 0.6667, 1.0, 0.5095], ["C", 0.8333, 0.3333, 0.5095], ["C", 0.0, 0.6667, 0.5095], ["C", 0.0, 0.1667, 0.5095], ["Si", 0.1667, 0.5, 0.4698], ["Si", 0.3333, 0.8333, 0.4698], ["Si", 0.1667, 1.0, 0.4698], ["Si", 0.3333, 0.3333, 0.4698], ["Si", 0.5, 0.6667, 0.4698], ["Si", 0.5, 0.1667, 0.4698], ["Si", 0.6667, 0.5, 0.4698], ["Si", 0.8333, 0.8333, 0.4698], ["Si", 0.6667, 1.0, 0.4698], ["Si", 0.8333, 0.3333, 0.4698], ["Si", 0.0, 0.6667, 0.4698], ["Si", 0.0, 0.1667, 0.4698], ["C", 0.1667, 0.6667, 0.4565], ["C", 0.3333, 0.0, 0.4565], ["C", 0.1667, 0.1667, 0.4565], ["C", 0.3333, 0.5, 0.4565], ["C", 0.5, 0.8333, 0.4565], ["C", 0.5, 0.3333, 0.4565], ["C", 0.6667, 0.6667, 0.4565], ["C", 0.8333, 0.0, 0.4565], ["C", 0.6667, 0.1667, 0.4565], ["C", 0.8333, 0.5, 0.4565], ["C", 0.0, 0.8333, 0.4565], ["C", 0.0, 0.3333, 0.4565], ["Si", 0.1667, 0.6667, 0.4169], ["Si", 0.3333, 0.0, 0.4169], ["Si", 0.1667, 0.1667, 0.4169], ["Si", 0.3333, 0.5, 0.4169], ["Si", 0.5, 0.8333, 0.4169], ["Si", 0.5, 0.3333, 0.4169], ["Si", 0.6667, 0.6667, 0.4169], ["Si", 0.8333, 0.0, 0.4169], ["Si", 0.6667, 0.1667, 0.4169], ["Si", 0.8333, 0.5, 0.4169], ["Si", 0.0, 0.8333, 0.4169], ["Si", 0.0, 0.3333, 0.4169], ["C", 1.0, 0.5, 0.4038], ["C", 0.1667, 0.8333, 0.4038], ["C", 0.0, 0.0, 0.4038], ["C", 0.1667, 0.3333, 0.4038], ["C", 0.3333, 0.6667, 0.4038], ["C", 0.3333, 0.1667, 0.4038], ["C", 0.5, 0.5, 0.4038], ["C", 0.6667, 0.8333, 0.4038], ["C", 0.5, 1.0, 0.4038], ["C", 0.6667, 0.3333, 0.4038], ["C", 0.8333, 0.6667, 0.4038], ["C", 0.8333, 0.1667, 0.4038], ["Si", 1.0, 0.5, 0.364], ["Si", 0.1667, 0.8333, 0.364], ["Si", 0.0, 0.0, 0.364], ["Si", 0.1667, 0.3333, 0.364], ["Si", 0.3333, 0.6667, 0.364], ["Si", 0.3333, 0.1667, 0.364], ["Si", 0.5, 0.5, 0.364], ["Si", 0.6667, 0.8333, 0.364], ["Si", 0.5, 1.0, 0.364], ["Si", 0.6667, 0.3333, 0.364], ["Si", 0.8333, 0.6667, 0.364], ["Si", 0.8333, 0.1667, 0.364], ["C", 0.1667, 0.6667, 0.3508], ["C", 0.3333, 0.0, 0.3508], ["C", 0.1667, 0.1667, 0.3508], ["C", 0.3333, 0.5, 0.3508], ["C", 0.5, 0.8333, 0.3508], ["C", 0.5, 0.3333, 0.3508], ["C", 0.6667, 0.6667, 0.3508], ["C", 0.8333, 0.0, 0.3508], ["C", 0.6667, 0.1667, 0.3508], ["C", 0.8333, 0.5, 0.3508], ["C", 0.0, 0.8333, 0.3508], ["C", 0.0, 0.3333, 0.3508], ["H", 0.1667, 0.6667, 0.3283], ["H", 0.3333, 0.0, 0.3283], ["H", 0.1667, 0.1667, 0.3283], ["H", 0.3333, 0.5, 0.3283], ["H", 0.5, 0.8333, 0.3283], ["H", 0.5, 0.3333, 0.3283], ["H", 0.6667, 0.6667, 0.3283], ["H", 0.8333, 0.0, 0.3283], ["H", 0.6667, 0.1667, 0.3283], ["H", 0.8333, 0.5, 0.3283], ["H", 0.0, 0.8333, 0.3283], ["H", 0.0, 0.3333, 0.3283], ["Si", 0.9985, 0.5029, 0.9989], ["Si", 0.1662, 0.8343, 0.9997], ["Si", 0.0054, 0.0011, 0.9992], ["Si", 0.1661, 0.3363, 0.9991], ["Si", 0.3371, 0.6705, 0.9991], ["Si", 0.3356, 0.1674, 0.9994], ["Si", 0.4996, 0.5005, 0.9994], ["Si", 0.67, 0.8387, 0.9999], ["Si", 0.5071, 0.0061, 0.9972], ["Si", 0.6665, 0.3384, 0.998], ["Si", 0.8294, 0.6703, 0.9986], ["Si", 0.836, 0.1709, 0.0009], ["C", 0.1677, 0.6672, 0.0127], ["C", 0.3363, 0.0013, 0.0125], ["C", 0.1686, 0.1699, 0.0126], ["C", 0.3332, 0.5014, 0.013], ["C", 0.5026, 0.8376, 0.0126], ["C", 0.4999, 0.3351, 0.0131], ["C", 0.6637, 0.6687, 0.0131], ["C", 0.8378, 0.0031, 0.0132], ["C", 0.669, 0.1714, 0.0129], ["C", 0.8337, 0.5041, 0.0125], ["C", 0.9997, 0.8345, 0.0134], ["C", 0.0021, 0.3381, 0.0132], ["Si", 0.1667, 0.6665, 0.0523], ["Si", 0.3343, 0.0003, 0.052], ["Si", 0.1671, 0.1673, 0.0523], ["Si", 0.3333, 0.5001, 0.0524], ["Si", 0.5003, 0.8343, 0.0522], ["Si", 0.5002, 0.3336, 0.0524], ["Si", 0.666, 0.6668, 0.0525], ["Si", 0.8341, 0.0002, 0.0526], ["Si", 0.6665, 0.1675, 0.0522], ["Si", 0.8334, 0.5007, 0.052], ["Si", 0.9998, 0.8334, 0.0524], ["Si", 0.0005, 0.3346, 0.0526], ["C", 0.1667, 0.5, 0.066], ["C", 0.3333, 0.8333, 0.066], ["C", 0.1667, 1.0, 0.066], ["C", 0.3333, 0.3333, 0.066], ["C", 0.5, 0.6667, 0.066], ["C", 0.5, 0.1667, 0.066], ["C", 0.6667, 0.5, 0.066], ["C", 0.8333, 0.8333, 0.066], ["C", 0.6667, 1.0, 0.066], ["C", 0.8333, 0.3333, 0.066], ["C", 0.0, 0.6667, 0.066], ["C", 0.0, 0.1667, 0.066], ["Si", 0.1667, 0.5, 0.1058], ["Si", 0.3333, 0.8333, 0.1058], ["Si", 0.1667, 1.0, 0.1058], ["Si", 0.3333, 0.3333, 0.1058], ["Si", 0.5, 0.6667, 0.1058], ["Si", 0.5, 0.1667, 0.1058], ["Si", 0.6667, 0.5, 0.1058], ["Si", 0.8333, 0.8333, 0.1058], ["Si", 0.6667, 1.0, 0.1058], ["Si", 0.8333, 0.3333, 0.1058], ["Si", 0.0, 0.6667, 0.1058], ["Si", 0.0, 0.1667, 0.1058], ["C", 0.1667, 0.6667, 0.119], ["C", 0.3333, 0.0, 0.119], ["C", 0.1667, 0.1667, 0.119], ["C", 0.3333, 0.5, 0.119], ["C", 0.5, 0.8333, 0.119], ["C", 0.5, 0.3333, 0.119], ["C", 0.6667, 0.6667, 0.119], ["C", 0.8333, 0.0, 0.119], ["C", 0.6667, 0.1667, 0.119], ["C", 0.8333, 0.5, 0.119], ["C", 0.0, 0.8333, 0.119], ["C", 0.0, 0.3333, 0.119], ["Si", 0.1667, 0.6667, 0.1586], ["Si", 0.3333, 0.0, 0.1586], ["Si", 0.1667, 0.1667, 0.1586], ["Si", 0.3333, 0.5, 0.1586], ["Si", 0.5, 0.8333, 0.1586], ["Si", 0.5, 0.3333, 0.1586], ["Si", 0.6667, 0.6667, 0.1586], ["Si", 0.8333, 0.0, 0.1586], ["Si", 0.6667, 0.1667, 0.1586], ["Si", 0.8333, 0.5, 0.1586], ["Si", 0.0, 0.8333, 0.1586], ["Si", 0.0, 0.3333, 0.1586], ["C", 1.0, 0.5, 0.1717], ["C", 0.1667, 0.8333, 0.1717], ["C", 0.0, 0.0, 0.1717], ["C", 0.1667, 0.3333, 0.1717], ["C", 0.3333, 0.6667, 0.1717], ["C", 0.3333, 0.1667, 0.1717], ["C", 0.5, 0.5, 0.1717], ["C", 0.6667, 0.8333, 0.1717], ["C", 0.5, 1.0, 0.1717], ["C", 0.6667, 0.3333, 0.1717], ["C", 0.8333, 0.6667, 0.1717], ["C", 0.8333, 0.1667, 0.1717], ["Si", 1.0, 0.5, 0.2115], ["Si", 0.1667, 0.8333, 0.2115], ["Si", 0.0, 0.0, 0.2115], ["Si", 0.1667, 0.3333, 0.2115], ["Si", 0.3333, 0.6667, 0.2115], ["Si", 0.3333, 0.1667, 0.2115], ["Si", 0.5, 0.5, 0.2115], ["Si", 0.6667, 0.8333, 0.2115], ["Si", 0.5, 1.0, 0.2115], ["Si", 0.6667, 0.3333, 0.2115], ["Si", 0.8333, 0.6667, 0.2115], ["Si", 0.8333, 0.1667, 0.2115], ["C", 0.1667, 0.6667, 0.2248], ["C", 0.3333, 0.0, 0.2248], ["C", 0.1667, 0.1667, 0.2248], ["C", 0.3333, 0.5, 0.2248], ["C", 0.5, 0.8333, 0.2248], ["C", 0.5, 0.3333, 0.2248], ["C", 0.6667, 0.6667, 0.2248], ["C", 0.8333, 0.0, 0.2248], ["C", 0.6667, 0.1667, 0.2248], ["C", 0.8333, 0.5, 0.2248], ["C", 0.0, 0.8333, 0.2248], ["C", 0.0, 0.3333, 0.2248], ["H", 0.1667, 0.6667, 0.2472], ["H", 0.3333, 0.0, 0.2472], ["H", 0.1667, 0.1667, 0.2472], ["H", 0.3333, 0.5, 0.2472], ["H", 0.5, 0.8333, 0.2472], ["H", 0.5, 0.3333, 0.2472], ["H", 0.6667, 0.6667, 0.2472], ["H", 0.8333, 0.0, 0.2472], ["H", 0.6667, 0.1667, 0.2472], ["H", 0.8333, 0.5, 0.2472], ["H", 0.0, 0.8333, 0.2472], ["H", 0.0, 0.3333, 0.2472], ["Sr", 0.1051, 0.2688, 0.8896], ["Sr", 0.741, 0.7362, 0.7827], ["O", 0.6813, 0.3255, 0.609], ["O", 0.2346, 0.8808, 0.6629], ["In", 0.3306, 0.3267, 0.9422], ["O", 0.4891, 0.488, 0.6107], ["O", 0.7913, 0.5389, 0.7831], ["O", 0.8344, 0.6216, 0.8528], ["In", 0.6959, 0.7115, 0.8529], ["In", 0.5046, 0.4491, 0.7418], ["Sr", 0.5365, 0.6816, 0.9328], ["O", 0.2453, 0.6832, 0.724], ["Sr", 0.5118, 0.7872, 0.7152], ["In", 0.3736, 0.3798, 0.8129], ["In", 0.7406, 0.0599, 0.7912], ["O", 0.0147, 0.0037, 0.9647], ["O", 0.5327, 0.1884, 0.6638], ["O", 0.1401, 0.9507, 0.822], ["Sr", 0.9706, 0.672, 0.6419], ["O", 0.9601, 0.641, 0.7214], ["O", 0.6519, 0.6677, 0.7329], ["O", 0.6802, 0.8524, 0.9655], ["O", 0.492, 0.8066, 0.6656], ["O", 0.8053, 0.9205, 0.8269], ["In", 0.0599, 0.5503, 0.695], ["O", 0.9765, 0.1645, 0.7892], ["O", 0.055, 0.5208, 0.7761], ["O", 0.3014, 0.4781, 0.9128], ["Sr", 0.677, 0.034, 0.8669], ["O", 0.5205, 0.0148, 0.9635], ["Sr", 0.3327, 0.9764, 0.9342], ["O", 0.3003, 0.8725, 0.7776], ["In", 0.0328, 0.0617, 0.8224], ["O", 0.8433, 0.1808, 0.6097], ["O", 0.1652, 0.3427, 0.9642], ["O", 0.281, 0.0198, 0.7255], ["O", 0.4658, 0.9778, 0.6101], ["O", 0.9874, 0.3791, 0.7243], ["O", 0.422, 0.2323, 0.8356], ["In", 0.6697, 0.3791, 0.6868], ["O", 0.1666, 0.8301, 0.6096], ["Sr", 0.1417, 0.1346, 0.744], ["In", 0.066, 0.3816, 0.8079], ["In", 0.9699, 0.0469, 0.6724], ["O", 0.9028, 0.0246, 0.7168], ["O", 0.9948, 0.5008, 0.964], ["O", 0.8676, 0.448, 0.6695], ["Sr", 0.6804, 0.3719, 0.8211], ["O", 0.9971, 0.4237, 0.9024], ["O", 0.5677, 0.5722, 0.8202], ["Sr", 0.3033, 0.4262, 0.6515], ["Sr", 0.6552, 0.7047, 0.6419], ["O", 0.159, 0.8296, 0.9661], ["O", 0.1577, 0.5438, 0.6589], ["In", 0.3566, 0.9952, 0.8292], ["O", 0.4016, 0.2958, 0.7741], ["O", 0.7608, 0.2093, 0.7591], ["O", 0.8531, 0.0845, 0.9048], ["In", 0.8536, 0.4465, 0.7525], ["Sr", 0.0318, 0.6911, 0.812], ["In", 0.9802, 0.3547, 0.6355], ["In", 0.5258, 0.3302, 0.6311], ["O", 0.164, 0.2898, 0.8349], ["O", 0.6829, 0.2948, 0.8791], ["O", 0.343, 0.1762, 0.6092], ["O", 0.3459, 0.6706, 0.965], ["O", 0.2886, 0.7619, 0.83], ["Sr", 0.7679, 0.2719, 0.933], ["In", 0.1723, 0.538, 0.9384], ["O", 0.5814, 0.044, 0.7123], ["O", 0.9968, 0.5138, 0.6088], ["O", 0.208, 0.7236, 0.9142], ["O", 0.6671, 0.8657, 0.6095], ["O", 0.5886, 0.855, 0.7741], ["In", 0.3881, 0.7481, 0.7942], ["O", 0.6372, 0.363, 0.7295], ["O", 0.5883, 0.09, 0.8143], ["O", 0.4927, 0.4964, 0.965], ["In", 0.8919, 0.4796, 0.8738], ["O", 0.4236, 0.0015, 0.872], ["Sr", 0.6566, 0.0509, 0.642], ["O", 0.3349, 0.6458, 0.6091], ["In", 0.3294, 0.7829, 0.6373], ["O", 0.6634, 0.3449, 0.9646], ["O", 0.9385, 0.4278, 0.8335], ["O", 0.5565, 0.4639, 0.6664], ["In", 0.8561, 0.0161, 0.9446], ["O", 0.0068, 0.9928, 0.6125], ["In", 0.1561, 0.8091, 0.7439], ["Sr", 0.3218, 0.6939, 0.8766], ["O", 0.8157, 0.6778, 0.9654], ["O", 0.9943, 0.8672, 0.7553], ["In", 0.1933, 0.4931, 0.7477], ["O", 0.3327, 0.1644, 0.9652], ["O", 0.1878, 0.1502, 0.6654], ["O", 0.8899, 0.1885, 0.6702], ["O", 0.2944, 0.5134, 0.7897], ["In", 0.8128, 0.1634, 0.716], ["In", 0.8679, 0.7863, 0.7179], ["In", 0.1889, 0.0133, 0.6337], ["O", 0.8778, 0.8202, 0.6745], ["In", 0.3949, 0.0229, 0.6903], ["O", 0.5833, 0.7718, 0.8787], ["In", 0.4593, 0.2141, 0.8787], ["Sr", 0.9792, 0.6878, 0.9351], ["O", 0.3048, 0.2042, 0.9049], ["Sr", 0.4946, 0.1177, 0.7587], ["O", 0.3072, 0.4145, 0.7257], ["O", 0.848, 0.1758, 0.9669], ["O", 0.1485, 0.3334, 0.6118], ["O", 0.8088, 0.6614, 0.6098]]}, "structure_after_r2scan": {"lattice_angstrom": [[9.228, 5.328, 0.0], [-9.228, 5.328, 0.0], [0.0, 0.0, 47.616]], "sites_fractional": [["Si", 0.9989, 0.4988, 0.575], ["Si", 0.1649, 0.8289, 0.5741], ["Si", 0.9978, 0.9969, 0.5771], ["Si", 0.1649, 0.3317, 0.5772], ["Si", 0.3325, 0.6617, 0.5749], ["Si", 0.3351, 0.168, 0.5743], ["Si", 0.5011, 0.5003, 0.5758], ["Si", 0.6654, 0.8386, 0.5767], ["Si", 0.4952, 0.9957, 0.5763], ["Si", 0.6713, 0.3316, 0.5757], ["Si", 0.8309, 0.6652, 0.5761], ["Si", 0.8345, 0.1666, 0.5761], ["C", 0.1665, 0.6641, 0.5618], ["C", 0.3314, 0.9991, 0.5622], ["C", 0.1653, 0.1652, 0.5634], ["C", 0.3322, 0.4953, 0.5626], ["C", 0.4966, 0.8314, 0.5622], ["C", 0.5028, 0.3336, 0.5626], ["C", 0.6652, 0.6685, 0.563], ["C", 0.8347, 0.0004, 0.5629], ["C", 0.6648, 0.162, 0.5629], ["C", 0.8328, 0.4995, 0.562], ["C", 0.9985, 0.8316, 0.5626], ["C", 0.0001, 0.3323, 0.5625], ["Si", 0.1667, 0.6663, 0.5225], ["Si", 0.3333, 1.0, 0.5226], ["Si", 0.166, 0.1665, 0.5232], ["Si", 0.3332, 0.4991, 0.523], ["Si", 0.4998, 0.8333, 0.5229], ["Si", 0.501, 0.3338, 0.5228], ["Si", 0.6665, 0.6675, 0.5233], ["Si", 0.834, 0.0003, 0.5232], ["Si", 0.6665, 0.1656, 0.5231], ["Si", 0.8333, 0.5001, 0.5228], ["Si", 0.9996, 0.8333, 0.523], ["Si", 0.0003, 0.3332, 0.523], ["C", 0.1667, 0.5, 0.5095], ["C", 0.3333, 0.8333, 0.5095], ["C", 0.1667, 1.0, 0.5095], ["C", 0.3333, 0.3333, 0.5095], ["C", 0.5, 0.6667, 0.5095], ["C", 0.5, 0.1667, 0.5095], ["C", 0.6667, 0.5, 0.5095], ["C", 0.8333, 0.8333, 0.5095], ["C", 0.6667, 1.0, 0.5095], ["C", 0.8333, 0.3333, 0.5095], ["C", 0.0, 0.6667, 0.5095], ["C", 0.0, 0.1667, 0.5095], ["Si", 0.1667, 0.5, 0.4698], ["Si", 0.3333, 0.8333, 0.4698], ["Si", 0.1667, 1.0, 0.4698], ["Si", 0.3333, 0.3333, 0.4698], ["Si", 0.5, 0.6667, 0.4698], ["Si", 0.5, 0.1667, 0.4698], ["Si", 0.6667, 0.5, 0.4698], ["Si", 0.8333, 0.8333, 0.4698], ["Si", 0.6667, 1.0, 0.4698], ["Si", 0.8333, 0.3333, 0.4698], ["Si", 0.0, 0.6667, 0.4698], ["Si", 0.0, 0.1667, 0.4698], ["C", 0.1667, 0.6667, 0.4565], ["C", 0.3333, 0.0, 0.4565], ["C", 0.1667, 0.1667, 0.4565], ["C", 0.3333, 0.5, 0.4565], ["C", 0.5, 0.8333, 0.4565], ["C", 0.5, 0.3333, 0.4565], ["C", 0.6667, 0.6667, 0.4565], ["C", 0.8333, 0.0, 0.4565], ["C", 0.6667, 0.1667, 0.4565], ["C", 0.8333, 0.5, 0.4565], ["C", 0.0, 0.8333, 0.4565], ["C", 0.0, 0.3333, 0.4565], ["Si", 0.1667, 0.6667, 0.4169], ["Si", 0.3333, 0.0, 0.4169], ["Si", 0.1667, 0.1667, 0.4169], ["Si", 0.3333, 0.5, 0.4169], ["Si", 0.5, 0.8333, 0.4169], ["Si", 0.5, 0.3333, 0.4169], ["Si", 0.6667, 0.6667, 0.4169], ["Si", 0.8333, 0.0, 0.4169], ["Si", 0.6667, 0.1667, 0.4169], ["Si", 0.8333, 0.5, 0.4169], ["Si", 0.0, 0.8333, 0.4169], ["Si", 0.0, 0.3333, 0.4169], ["C", 1.0, 0.5, 0.4038], ["C", 0.1667, 0.8333, 0.4038], ["C", 0.0, 0.0, 0.4038], ["C", 0.1667, 0.3333, 0.4038], ["C", 0.3333, 0.6667, 0.4038], ["C", 0.3333, 0.1667, 0.4038], ["C", 0.5, 0.5, 0.4038], ["C", 0.6667, 0.8333, 0.4038], ["C", 0.5, 1.0, 0.4038], ["C", 0.6667, 0.3333, 0.4038], ["C", 0.8333, 0.6667, 0.4038], ["C", 0.8333, 0.1667, 0.4038], ["Si", 1.0, 0.5, 0.364], ["Si", 0.1667, 0.8333, 0.364], ["Si", 0.0, 0.0, 0.364], ["Si", 0.1667, 0.3333, 0.364], ["Si", 0.3333, 0.6667, 0.364], ["Si", 0.3333, 0.1667, 0.364], ["Si", 0.5, 0.5, 0.364], ["Si", 0.6667, 0.8333, 0.364], ["Si", 0.5, 1.0, 0.364], ["Si", 0.6667, 0.3333, 0.364], ["Si", 0.8333, 0.6667, 0.364], ["Si", 0.8333, 0.1667, 0.364], ["C", 0.1667, 0.6667, 0.3508], ["C", 0.3333, 0.0, 0.3508], ["C", 0.1667, 0.1667, 0.3508], ["C", 0.3333, 0.5, 0.3508], ["C", 0.5, 0.8333, 0.3508], ["C", 0.5, 0.3333, 0.3508], ["C", 0.6667, 0.6667, 0.3508], ["C", 0.8333, 0.0, 0.3508], ["C", 0.6667, 0.1667, 0.3508], ["C", 0.8333, 0.5, 0.3508], ["C", 0.0, 0.8333, 0.3508], ["C", 0.0, 0.3333, 0.3508], ["H", 0.1667, 0.6667, 0.3283], ["H", 0.3333, 0.0, 0.3283], ["H", 0.1667, 0.1667, 0.3283], ["H", 0.3333, 0.5, 0.3283], ["H", 0.5, 0.8333, 0.3283], ["H", 0.5, 0.3333, 0.3283], ["H", 0.6667, 0.6667, 0.3283], ["H", 0.8333, 0.0, 0.3283], ["H", 0.6667, 0.1667, 0.3283], ["H", 0.8333, 0.5, 0.3283], ["H", 0.0, 0.8333, 0.3283], ["H", 0.0, 0.3333, 0.3283], ["Si", 0.9974, 0.5019, 0.9992], ["Si", 0.1668, 0.8328, 0.9993], ["Si", 0.0065, 0.0002, 0.9997], ["Si", 0.1654, 0.3336, 0.9998], ["Si", 0.333, 0.6671, 0.998], ["Si", 0.3355, 0.1656, 0.0002], ["Si", 0.4999, 0.4998, 0.0002], ["Si", 0.668, 0.8365, 0.0004], ["Si", 0.5058, 0.0047, 0.9971], ["Si", 0.6669, 0.3381, 0.9982], ["Si", 0.8282, 0.6701, 0.9993], ["Si", 0.8362, 0.1691, 0.0005], ["C", 0.1663, 0.6655, 0.0126], ["C", 0.335, 0.9985, 0.0126], ["C", 0.1683, 0.168, 0.0132], ["C", 0.3318, 0.5001, 0.0129], ["C", 0.4987, 0.834, 0.0121], ["C", 0.4993, 0.3332, 0.0134], ["C", 0.6623, 0.6673, 0.0138], ["C", 0.8366, 0.0009, 0.0132], ["C", 0.6682, 0.169, 0.0126], ["C", 0.8321, 0.5027, 0.0127], ["C", 0.9997, 0.8323, 0.0134], ["C", 0.0005, 0.336, 0.0131], ["Si", 0.167, 0.6667, 0.0523], ["Si", 0.3344, 1.0, 0.0522], ["Si", 0.1674, 0.1673, 0.0527], ["Si", 0.3334, 0.5006, 0.0525], ["Si", 0.4996, 0.8337, 0.0521], ["Si", 0.5005, 0.3337, 0.0526], ["Si", 0.6661, 0.6669, 0.0529], ["Si", 0.8344, 0.0003, 0.0527], ["Si", 0.6669, 0.1675, 0.0522], ["Si", 0.8335, 0.5009, 0.0522], ["Si", 0.0004, 0.8333, 0.0526], ["Si", 0.0005, 0.3345, 0.0527], ["C", 0.1667, 0.5, 0.066], ["C", 0.3333, 0.8333, 0.066], ["C", 0.1667, 1.0, 0.066], ["C", 0.3333, 0.3333, 0.066], ["C", 0.5, 0.6667, 0.066], ["C", 0.5, 0.1667, 0.066], ["C", 0.6667, 0.5, 0.066], ["C", 0.8333, 0.8333, 0.066], ["C", 0.6667, 1.0, 0.066], ["C", 0.8333, 0.3333, 0.066], ["C", 0.0, 0.6667, 0.066], ["C", 0.0, 0.1667, 0.066], ["Si", 0.1667, 0.5, 0.1058], ["Si", 0.3333, 0.8333, 0.1058], ["Si", 0.1667, 1.0, 0.1058], ["Si", 0.3333, 0.3333, 0.1058], ["Si", 0.5, 0.6667, 0.1058], ["Si", 0.5, 0.1667, 0.1058], ["Si", 0.6667, 0.5, 0.1058], ["Si", 0.8333, 0.8333, 0.1058], ["Si", 0.6667, 1.0, 0.1058], ["Si", 0.8333, 0.3333, 0.1058], ["Si", 0.0, 0.6667, 0.1058], ["Si", 0.0, 0.1667, 0.1058], ["C", 0.1667, 0.6667, 0.119], ["C", 0.3333, 0.0, 0.119], ["C", 0.1667, 0.1667, 0.119], ["C", 0.3333, 0.5, 0.119], ["C", 0.5, 0.8333, 0.119], ["C", 0.5, 0.3333, 0.119], ["C", 0.6667, 0.6667, 0.119], ["C", 0.8333, 0.0, 0.119], ["C", 0.6667, 0.1667, 0.119], ["C", 0.8333, 0.5, 0.119], ["C", 0.0, 0.8333, 0.119], ["C", 0.0, 0.3333, 0.119], ["Si", 0.1667, 0.6667, 0.1586], ["Si", 0.3333, 0.0, 0.1586], ["Si", 0.1667, 0.1667, 0.1586], ["Si", 0.3333, 0.5, 0.1586], ["Si", 0.5, 0.8333, 0.1586], ["Si", 0.5, 0.3333, 0.1586], ["Si", 0.6667, 0.6667, 0.1586], ["Si", 0.8333, 0.0, 0.1586], ["Si", 0.6667, 0.1667, 0.1586], ["Si", 0.8333, 0.5, 0.1586], ["Si", 0.0, 0.8333, 0.1586], ["Si", 0.0, 0.3333, 0.1586], ["C", 1.0, 0.5, 0.1717], ["C", 0.1667, 0.8333, 0.1717], ["C", 0.0, 0.0, 0.1717], ["C", 0.1667, 0.3333, 0.1717], ["C", 0.3333, 0.6667, 0.1717], ["C", 0.3333, 0.1667, 0.1717], ["C", 0.5, 0.5, 0.1717], ["C", 0.6667, 0.8333, 0.1717], ["C", 0.5, 1.0, 0.1717], ["C", 0.6667, 0.3333, 0.1717], ["C", 0.8333, 0.6667, 0.1717], ["C", 0.8333, 0.1667, 0.1717], ["Si", 1.0, 0.5, 0.2115], ["Si", 0.1667, 0.8333, 0.2115], ["Si", 0.0, 0.0, 0.2115], ["Si", 0.1667, 0.3333, 0.2115], ["Si", 0.3333, 0.6667, 0.2115], ["Si", 0.3333, 0.1667, 0.2115], ["Si", 0.5, 0.5, 0.2115], ["Si", 0.6667, 0.8333, 0.2115], ["Si", 0.5, 1.0, 0.2115], ["Si", 0.6667, 0.3333, 0.2115], ["Si", 0.8333, 0.6667, 0.2115], ["Si", 0.8333, 0.1667, 0.2115], ["C", 0.1667, 0.6667, 0.2248], ["C", 0.3333, 0.0, 0.2248], ["C", 0.1667, 0.1667, 0.2248], ["C", 0.3333, 0.5, 0.2248], ["C", 0.5, 0.8333, 0.2248], ["C", 0.5, 0.3333, 0.2248], ["C", 0.6667, 0.6667, 0.2248], ["C", 0.8333, 0.0, 0.2248], ["C", 0.6667, 0.1667, 0.2248], ["C", 0.8333, 0.5, 0.2248], ["C", 0.0, 0.8333, 0.2248], ["C", 0.0, 0.3333, 0.2248], ["H", 0.1667, 0.6667, 0.2472], ["H", 0.3333, 0.0, 0.2472], ["H", 0.1667, 0.1667, 0.2472], ["H", 0.3333, 0.5, 0.2472], ["H", 0.5, 0.8333, 0.2472], ["H", 0.5, 0.3333, 0.2472], ["H", 0.6667, 0.6667, 0.2472], ["H", 0.8333, 0.0, 0.2472], ["H", 0.6667, 0.1667, 0.2472], ["H", 0.8333, 0.5, 0.2472], ["H", 0.0, 0.8333, 0.2472], ["H", 0.0, 0.3333, 0.2472], ["Sr", 0.1008, 0.2277, 0.8926], ["Sr", 0.7614, 0.7306, 0.7882], ["O", 0.6797, 0.3267, 0.6099], ["O", 0.2291, 0.8694, 0.6618], ["In", 0.335, 0.3236, 0.9439], ["O", 0.5024, 0.4949, 0.6105], ["O", 0.8261, 0.5403, 0.7892], ["O", 0.8931, 0.6398, 0.8584], ["In", 0.7341, 0.6989, 0.8585], ["In", 0.5119, 0.4402, 0.7467], ["Sr", 0.5329, 0.6756, 0.9335], ["O", 0.2462, 0.6629, 0.7249], ["Sr", 0.5106, 0.7785, 0.7126], ["In", 0.4048, 0.3747, 0.8174], ["In", 0.7657, 0.0698, 0.7957], ["O", 0.0189, 0.0011, 0.9654], ["O", 0.524, 0.1845, 0.6661], ["O", 0.1899, 0.9613, 0.8278], ["Sr", 0.9771, 0.6485, 0.6424], ["O", 0.964, 0.6282, 0.7249], ["O", 0.6564, 0.6604, 0.7381], ["O", 0.672, 0.8472, 0.9661], ["O", 0.4883, 0.776, 0.663], ["O", 0.8409, 0.9037, 0.8349], ["In", 0.0524, 0.5283, 0.6974], ["O", 0.9976, 0.1558, 0.7956], ["O", 0.0675, 0.4987, 0.7808], ["O", 0.3004, 0.462, 0.9137], ["Sr", 0.6753, 0.9799, 0.8687], ["O", 0.5172, 0.0136, 0.9632], ["Sr", 0.3328, 0.9804, 0.9333], ["O", 0.3088, 0.8453, 0.7782], ["In", 0.062, 0.0518, 0.8276], ["O", 0.8397, 0.1736, 0.6104], ["O", 0.1632, 0.3328, 0.9649], ["O", 0.2811, 0.009, 0.7284], ["O", 0.4776, 0.9868, 0.6108], ["O", 0.9918, 0.3671, 0.7278], ["O", 0.4642, 0.2419, 0.8413], ["In", 0.6625, 0.3749, 0.6894], ["O", 0.1671, 0.8226, 0.6089], ["Sr", 0.1511, 0.1235, 0.7528], ["In", 0.099, 0.377, 0.8131], ["In", 0.9884, 0.0438, 0.6788], ["O", 0.929, 0.0257, 0.7221], ["O", 0.9919, 0.5013, 0.9646], ["O", 0.8587, 0.433, 0.6733], ["Sr", 0.7269, 0.3881, 0.8297], ["O", 0.983, 0.3585, 0.9081], ["O", 0.6062, 0.5558, 0.8264], ["Sr", 0.3391, 0.4907, 0.6466], ["Sr", 0.6893, 0.7155, 0.6417], ["O", 0.1622, 0.8263, 0.9655], ["O", 0.1433, 0.526, 0.6601], ["In", 0.4056, 0.0149, 0.839], ["O", 0.4199, 0.2848, 0.7788], ["O", 0.7701, 0.2046, 0.7634], ["O", 0.855, 0.0293, 0.9041], ["In", 0.8644, 0.437, 0.757], ["Sr", 0.0756, 0.7013, 0.8164], ["In", 0.9925, 0.3397, 0.6351], ["In", 0.522, 0.3281, 0.632], ["O", 0.1932, 0.2806, 0.8404], ["O", 0.722, 0.3682, 0.887], ["O", 0.3417, 0.1731, 0.6096], ["O", 0.3306, 0.6593, 0.9635], ["O", 0.3628, 0.797, 0.8366], ["Sr", 0.7395, 0.2421, 0.9332], ["In", 0.1505, 0.5007, 0.9384], ["O", 0.6061, 0.0335, 0.7136], ["O", 0.998, 0.4993, 0.6091], ["O", 0.1483, 0.6566, 0.9046], ["O", 0.6629, 0.8586, 0.61], ["O", 0.6219, 0.8613, 0.7818], ["In", 0.4152, 0.7489, 0.7977], ["O", 0.6434, 0.3559, 0.7325], ["O", 0.639, 0.1054, 0.8246], ["O", 0.4949, 0.4962, 0.9658], ["In", 0.956, 0.5021, 0.8821], ["O", 0.4767, 0.0391, 0.8827], ["Sr", 0.6622, 0.0509, 0.6451], ["O", 0.3279, 0.6455, 0.609], ["In", 0.3428, 0.7992, 0.6356], ["O", 0.6636, 0.3447, 0.9648], ["O", 0.0344, 0.4736, 0.8431], ["O", 0.5617, 0.4681, 0.6671], ["In", 0.854, 0.003, 0.946], ["O", 0.0, 0.991, 0.6119], ["In", 0.1627, 0.7926, 0.7454], ["Sr", 0.3112, 0.6163, 0.8728], ["O", 0.8096, 0.6792, 0.9662], ["O", 0.0045, 0.8529, 0.7599], ["In", 0.2016, 0.4832, 0.7508], ["O", 0.3334, 0.1589, 0.9661], ["O", 0.2022, 0.1202, 0.6684], ["O", 0.9055, 0.1772, 0.6716], ["O", 0.324, 0.5155, 0.7964], ["In", 0.8246, 0.1531, 0.7195], ["In", 0.8731, 0.7767, 0.7227], ["In", 0.1775, 0.0005, 0.6305], ["O", 0.8878, 0.8165, 0.6792], ["In", 0.3382, 0.0472, 0.6875], ["O", 0.5828, 0.7244, 0.8807], ["In", 0.5003, 0.2491, 0.8846], ["Sr", 0.9704, 0.6843, 0.9369], ["O", 0.3211, 0.2013, 0.9076], ["Sr", 0.5067, 0.1007, 0.7573], ["O", 0.3055, 0.3863, 0.7329], ["O", 0.8483, 0.1697, 0.9664], ["O", 0.1609, 0.3314, 0.612], ["O", 0.8272, 0.6642, 0.61]]}, "definitions": "The barrier for holes is the channel's valence edge less the insulator's, and that for electrons is the insulator's conduction edge less the channel's. By our own rule, the glass's valence edge passes over one filled level for every 20 anions, which in oxides usually puts it 0.2 to 0.7 eV under the highest, and with nitrogen can put it further. Its conduction edge passes over up to as many empty levels that are spread over fewer than ten atoms.", "notes_on_the_results": {"why_null": "Most of this design's stacks have no gap, so charge can cross their interfaces and pin the line-up. The mean barriers are left null, as are those of each stack with no gap."}, "run_times": ["r²SCAN and HSE06 on the channel's crystal (8 atoms): 8 s on 16 vCPUs (Intel Xeon).", "melt, quench and vibrations of the glass with PET-MAD, 6 runs (115 atoms): 1,625 to 1,977 s each on 4 vCPUs (AMD EPYC).", "r²SCAN relaxation of the glass in the DFT code, 6 runs (115 atoms): 126 to 589 s each on 16 vCPUs (AMD EPYC, Intel Xeon).", "levels of the glass in the DFT code, once with HSE06 and twice with dielectric-dependent PBE0, 6 runs (115 atoms): 417 to 945 s each on 16 vCPUs (AMD EPYC, Intel Xeon).", "melt and quench of the insulator on the channel with PET-MAD, 10 runs (279 atoms): 686 to 2,121 s each on 16 vCPUs (AMD EPYC, Intel Xeon).", "r²SCAN relaxation of the stack in the DFT code, 10 runs (375 atoms): 312 to 957 s each on 16 vCPUs (AMD EPYC, Intel Xeon)."]}